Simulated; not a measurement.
{"formula": "C9H9F3N4O4", "space_group": "P-1", "property": "effective masses", "method": {"name": "r²SCAN+rVV10 without spin–orbit coupling or phonons, as the bare bands' conductivity masses, averaged over each edge's carriers at 300 K", "program": "The DFT code and BoltzTraP2 26.3.1"}, "notes": ["A carrier's mass is the harmonic mean over directions.", "The distance to the next band is the least at one k-point, among the states within 0.1 eV of the edge.", "A density-of-states mass gives the effective density of states at 300 K, and can lie under the conductivity mass where a band isn't parabolic.", "Values are capped at 50 mₑ. A heavier mass is only rough, and the interpolation's noise can make it far too light.", "Coordinates of k are in the reciprocal axes of the conventional cell.", "The remaining notes are on the crystal's structure and ground state.", "In a crystal of molecules, the gap in r²SCAN+rVV10 was typically 35 to 45% narrower than by G₀W₀ in our tests."], "caution": "The crystal's structure or ground state is in some doubt; see the notes after the results.", "structure": {"cell": {"a": 5.11, "b": 8.472, "c": 12.784, "alpha": 91.49, "beta": 95.8, "gamma": 103.24}, "sites": [["C", "2i", -0.0124, 0.1702, 0.2897], ["C", "2i", 0.2002, 0.6663, 0.2148], ["C", "2i", 0.1855, 0.2377, 0.0215], ["C", "2i", 0.2392, 0.4105, 0.2972], ["C", "2i", 0.2564, 0.0257, 0.41], ["C", "2i", 0.3733, 0.6136, 0.5793], ["C", "2i", 0.4125, 0.3537, 0.6614], ["C", "2i", 0.371, 0.3195, 0.3632], ["C", "2i", 0.4164, 0.2201, 0.1054], ["H", "2i", 0.0993, 0.3932, 0.5588], ["H", "2i", 0.0644, 0.5846, 0.1558], ["H", "2i", 0.0855, 0.7313, 0.2605], ["H", "2i", 0.1765, 0.9345, 0.732], ["H", "2i", 0.075, 0.9285, 0.3968], ["H", "2i", 0.2344, 0.6601, 0.8294], ["H", "2i", 0.3072, 0.0577, 0.4936], ["H", "2i", 0.3464, 0.7538, 0.1769], ["H", "2i", 0.423, -0.0119, 0.3776], ["O", "2i", 0.2383, 0.6819, 0.5175], ["O", "2i", 0.3139, 0.2084, 0.6667], ["O", "2i", 0.3945, 0.646, 0.8828], ["O", "2i", 0.4096, 0.0948, 0.1493], ["N", "2i", 0.0015, 0.3175, 0.2515], ["N", "2i", 0.2027, 0.1662, 0.357], ["N", "2i", 0.2823, 0.4505, 0.5993], ["N", "2i", 0.3442, 0.5705, 0.2828], ["F", "2i", -0.0494, 0.1396, 0.0375], ["F", "2i", 0.1519, 0.3899, 0.0215], ["F", "2i", 0.2445, 0.2, 0.925]], "relaxed_in": "r²SCAN+rVV10", "starting_structure": "a measured one from the Crystallography Open Database"}, "values": {"electron_mass_mₑ": 7.8, "electron_masses_by_direction_mₑ": {"at 4° from a": 2.8, "at 4° from the normal to the ac plane": 46, "at 6° from the normal to the ab plane": "over 50"}, "electron_density_of_states_mass_mₑ": 9.3, "effective_density_of_conduction_states_at_300_K_per_cm3": 7.1e+20, "conduction_bottom_at": "near k = (−0.45, 0.21, 0.08)", "distance_to_the_next_conduction_band_eV": 0.01, "hole_mass_mₑ": 8.6, "hole_masses_by_direction_mₑ": {"at 17° from [1−10]": 5.1, "at 11° from [110]": 6.7, "normal to the ab plane": "over 50"}, "hole_density_of_states_mass_mₑ": 6.6, "effective_density_of_valence_states_at_300_K_per_cm3": 4.3e+20, "valence_top_at": "Γ", "distance_to_the_next_valence_band_eV": 0.06}, "ground_state": {"method": "r²SCAN+rVV10", "program": "dft", "energy_above_hull_meV_per_atom": 207, "magnetic_order": "none"}, "notes_on_the_results": {"notes": ["Electrons, whose edge lies at a point near k = (−0.45, 0.21, 0.08): 2.80 mₑ at 4° from a, 46.4 at 4° from the normal to the ac plane and 190 at 6° from the normal to the ab plane, with a harmonic mean of 7.81. Their density-of-states mass, with all bands and valleys, is 9.28 mₑ. At the edge's own wavevector, the next band lies 0.08 eV higher. Among the states within 0.1 eV of the edge, that vertical distance falls to about 0.01 eV.", "Holes, whose edge lies at Γ: 5.07 mₑ at 17° from [1−10], 6.68 at 11° from [110] and 39000 normal to the ab plane, with a harmonic mean of 8.65. Their density-of-states mass, with all bands and valleys, is 6.61 mₑ. At the edge's own wavevector, the next band lies 0.07 eV lower. Among the states within 0.1 eV of the edge, that vertical distance falls to about 0.06 eV.", "The remaining notes are on the crystal's structure and ground state.", "The crystal's relaxation moved far from the starting structure.", "Its volume ends 14% smaller and its cell's c ends 14% shorter than in the measured structure from which it began. The calculation leaves out thermal and zero-point expansion."], "on_the_method": {"known_error": "We have no test on crystals of molecules or on bands as narrow as its electrons' and holes', whose masses depend strongly on the functional, and whose real carriers often hop as small polarons."}}, "run_times": {"this_property": ["r²SCAN+rVV10 single point with band energies, 6 runs (58 atoms, 24 k-points): from 6 s (bands at 2 k-points) to 42 s (bands at 320 k-points) on 16 vCPUs (AMD EPYC), summing to 2.4 min.", "BoltzTraP2, band interpolation and Boltzmann transport (58 atoms, 4 bands, 582 irreducible k-points): 9 s on 4 vCPUs (AMD EPYC).", "Together these used 40 vCPU-minutes."]}}